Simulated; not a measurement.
{"formula": "NiIr5", "space_group": "Amm2", "property": "Mössbauer parameters", "of": {"nucleus": "193Ir"}, "method": {"name": "r²SCAN", "program": "dft", "known_error": "These runs use the DFT code's usual PAW data, as the ground state did."}, "notes": ["The hyperfine field rests on the calculated magnetic order, leaves out its orbital and dipolar parts, which can be as large, and isn't given as a value. It has hardly been tested at this nucleus, and may be several times off.", "Spin–orbit coupling is left out, which can move the gradients at and beside Ir. In our tests it moved some heavy elements' by next to nothing, and Bi's in Bi₂Se₃ by over half.", "The gradients are those of the magnetic state, whose order, uneven filling of the orbitals or slight distortion can give a site a gradient or an asymmetry that the structure's symmetry forbids.", "The line was fitted to shifts from −2.26 to +0.26 mm/s, so one outside that range may be further off.", "The remaining notes are on the crystal's structure and ground state.", "r²SCAN can give a metal moments that are too large, or that the real one lacks, and can choose the wrong order."], "caution": "Some of these results are doubtful; see the notes after them.", "structure": {"cell": {"a": 4.347, "b": 2.718, "c": 13.965}, "sites": [["Ni", "2a", 0, 0, 0], ["Ir", "2a", 0, 0, 0.3356], ["Ir", "2a", 0, 0, 0.6628], ["Ir", "2b", 0.5, 0, 0.1068], ["Ir", "2b", 0.5, 0, 0.4459], ["Ir", "2b", 0.5, 0, 0.7787]], "relaxed_in": "r²SCAN", "starting_structure": "a calculated one from the Alexandria database"}, "values": {"sites": {"Ir1": {"isomer_shift_mm_per_s": 0.14, "quadrupole_splitting_mm_per_s": 0.58, "Vzz_1e21_V_per_m2": 3.5, "asymmetry": 0.66, "Vzz_axis": "along c", "contact_hyperfine_field_T": null}, "Ir2": {"isomer_shift_mm_per_s": 0.0, "quadrupole_splitting_mm_per_s": -0.44, "Vzz_1e21_V_per_m2": -2.63, "asymmetry": 0.68, "Vzz_axis": "along b (towards a neighbouring Ir)", "contact_hyperfine_field_T": null}, "Ir3": {"isomer_shift_mm_per_s": 0.32, "quadrupole_splitting_mm_per_s": 0.38, "Vzz_1e21_V_per_m2": 2.42, "asymmetry": 0.3, "Vzz_axis": "along a", "contact_hyperfine_field_T": null}, "Ir4": {"isomer_shift_mm_per_s": 0.22, "quadrupole_splitting_mm_per_s": -1.07, "Vzz_1e21_V_per_m2": -6.4, "asymmetry": 0.71, "Vzz_axis": "along b (towards a neighbouring Ir)", "contact_hyperfine_field_T": null}, "Ir5": {"isomer_shift_mm_per_s": 0.11, "quadrupole_splitting_mm_per_s": -0.47, "Vzz_1e21_V_per_m2": -2.95, "asymmetry": 0.42, "Vzz_axis": "along c", "contact_hyperfine_field_T": null}}, "mean_isomer_shift_mm_per_s": 0.16}, "ground_state": {"method": "r²SCAN", "program": "dft", "energy_above_hull_meV_per_atom": 83, "magnetic_order": "antiferromagnetic"}, "notes_on_the_results": {"notes": ["The parameters are for atoms at rest. Velocities are for the γ ray of 73 keV. The splitting has the sign of eQVzz, for the ground level's tabulated quadrupole moment Q of +751 mb (Stone, IAEA, INDC(NDS)-0833, 2021). A site's number counts its element's sites in the structure's order.", "At Ir1, a coarser mesh of k-points changes the quadrupole splitting by 0.04 mm/s.", "At Ir1 the calculation gives a contact hyperfine field of size 4.8 T.", "At Ir2, a coarser mesh of k-points changes the quadrupole splitting by 0.06 mm/s.", "At Ir2 the calculation gives a contact hyperfine field of size 13.2 T.", "At Ir3, a coarser mesh of k-points changes the quadrupole splitting by 0.06 mm/s.", "At Ir3 the calculation gives a contact hyperfine field of size 8.1 T.", "At Ir4 the calculation gives a contact hyperfine field of size 13.3 T.", "At Ir5 the calculation gives a contact hyperfine field of size 0.7 T.", "By Löwdin's projections in the DFT code, Ir1's d orbitals hold 7.87 electrons, and dxy + dx²−y² − (dxz + dyz)/2 − dz² is −0.06, with z along the axis of Vzz; Ir4's d orbitals hold 7.90 electrons, and dxy + dx²−y² − (dxz + dyz)/2 − dz² is −0.05, with z along the axis of Vzz; Ir5's d orbitals hold 7.88 electrons, and dxy + dx²−y² − (dxz + dyz)/2 − dz² is −0.05, with z along the axis of Vzz. These counts move charge from anions to cations, so they compare only between sites with like neighbours, and to about 0.03 electron. A positive imbalance makes Vzz more positive, but uneven p orbitals, which aren't counted, often outweigh it.", "The isomer shift is against Ir metal, from the density at the nucleus by a straight line that is fitted to the measured shifts of 7 sites. So few sites make the known error itself unsure, and five of them are complex ions, which we calculated in salts of our own choice.", "The remaining notes are on the crystal's structure and ground state.", "Another structure of this formula, one from Alexandria in space group Pmmn, lies 46 meV per atom below the crystal."]}, "run_times": {"this_property": ["r²SCAN single point with electric field gradients, 3 runs (12 atoms, 1,122 k-points, spin-polarised): 2.2 to 4.6 min each on 16 vCPUs (Intel Xeon), summing to 11 min.", "r²SCAN search for the lowest filling of the orbitals with electric field gradients (12 atoms, 1,122 k-points, spin-polarised): 4.8 min on 16 vCPUs (Intel Xeon).", "r²SCAN single point with electric field gradients on a coarser k-mesh as a check (12 atoms, 540 k-points, spin-polarised): 3.1 min on 4 vCPUs (Intel Xeon).", "r²SCAN single point (12 atoms, 540 k-points, spin-polarised): 1.7 min on 16 vCPUs (AMD EPYC).", "Together these used 4.9 vCPU-hours."]}}